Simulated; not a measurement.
{"formula": "Sc6Ni2Rh", "space_group": "Immm", "property": "relaxed structure and formation energy", "method": {"name": "r²SCAN", "program": "dft", "known_error": "On alloys and other crystals with few anions or none in our tests, it missed measured formation enthalpies by 0.05 eV per atom and volumes by 1.5% on average. Its competing phases and elements may have used any of our builds. Put on one zero, their energies agreed within 0.13 meV per atom in nine of ten, but about one magnetic run in fifty ended in another state."}, "notes": ["A learned potential took the relaxation's first steps, and DFT finished it. No distortion of lower symmetry was looked for, except any that an order of spins or orbitals brings, so the crystal may be unstable against one.", "The hull is built from a list of measured and predicted phases of these elements, in the same method. Most of those were relaxed by a learned potential and then loosely by DFT, which in a few left the potential's cell as it was.", "In our tests the cohesive energies of 22 transition metals missed by 0.4 eV per atom on average, and a compound carries its elements' errors in proportion.", "The states at the Fermi level are averaged over about 0.1 eV.", "A label such as Sc1 counts that element's sites, in the structure's order.", "The formation energy is relative to hcp Sc (ferromagnetic in r²SCAN, unlike the real metal; the moments lower that metal by about 40 meV per Sc atom), ferromagnetic fcc Ni and fcc Rh.", "Our list of phases has no other structure of this formula, so none was compared."], "values": {"formation_energy_eV_per_atom": -0.46, "energy_above_hull_meV_per_atom": 10, "cohesive_energy_eV_per_atom": 4.78, "band_gap_eV": 0.0, "states_at_fermi_level_per_eV_per_atom": 0.85, "unenhanced_sommerfeld_coefficient_mJ_per_K2_per_mol_of_atoms": 2.01, "density_g_per_cm3": 4.79, "volume_Å3_per_atom": 18.88, "magnetic_order": "none", "dimensions_of_bonding": 3, "is_polar": false, "nearest_neighbours_Å": {"Ni–Ni": 2.2, "Sc–Ni": 2.53, "Sc–Rh": 2.69}, "neighbours": {"Sc1": "3 Ni (1 at 2.53 and 2 at 2.70 Å), 9 Sc at 3.04 to 3.29 Å and 1 Rh at 3.10 Å", "Sc2": "3 Ni (1 at 2.79 and 2 at 2.86 Å), 2 Rh at 2.82 and 3.50 Å and 9 Sc at 3.06 to 3.28 Å", "Sc3": "2 Ni at 2.63 and 2.83 Å, 2 Rh at 2.69 and 2.80 Å and 9 Sc (4 at 3.22, 2 at 3.28 and 3 at 3.29 Å)", "Ni1": "1 Ni at 2.59 Å, 8 Sc (2 at 2.63, 4 at 2.70 and 2 at 2.79 Å) and 1 Rh at 3.00 Å", "Ni2": "1 Ni at 2.20 Å and 8 Sc (2 at 2.53, 2 at 2.83 and 4 at 2.86 Å)", "Rh1": "8 Sc (4 at 2.80 and 4 at 2.82 Å) and 2 Ni at 3.00 Å", "Rh2": "12 Sc (4 at 2.69, 4 at 3.10 and 4 at 3.50 Å) [distorted icosahedron]"}, "lowest_mixture_of_other_formulas": [{"formula": "Sc2Ni", "space_group": "Pnma", "share_of_atoms": 0.667, "formation_energy_eV_per_atom": -0.337, "structure_is_by_analogy": true}, {"formula": "Sc11Rh4", "space_group": "Fm-3m", "share_of_atoms": 0.238, "formation_energy_eV_per_atom": -0.601, "structure_is_by_analogy": true}, {"formula": "ScRh", "space_group": "Pm-3m", "share_of_atoms": 0.095, "formation_energy_eV_per_atom": -1.075, "structure_is_from": "the Materials Project"}], "energy_above_that_mixture_meV_per_atom": 10}, "structure": {"cell": {"a": 8.586, "b": 8.763, "c": 9.031}, "sites": [["Sc", "8l", 0, 0.1736, 0.2013], ["Sc", "8m", 0.3218, 0, 0.2623], ["Sc", "8n", 0.3081, 0.258, 0], ["Ni", "4e", 0.1509, 0, 0], ["Ni", "4g", 0, 0.3742, 0], ["Rh", "2b", 0, 0.5, 0.5], ["Rh", "2c", 0.5, 0.5, 0]], "relaxed_in": "r²SCAN", "before_relaxation": {"source": "a calculated one from the Alexandria database", "space_group": "Immm", "cell": {"a": 8.593, "b": 8.842, "c": 9.048}, "sites": [["Sc", "8l", 0, 0.1738, 0.2034], ["Sc", "8m", 0.3214, 0, 0.2639], ["Sc", "8n", 0.3078, 0.2565, 0], ["Ni", "4e", 0.1511, 0, 0], ["Ni", "4g", 0, 0.3725, 0], ["Rh", "2b", 0, 0.5, 0.5], ["Rh", "2c", 0.5, 0.5, 0]]}}, "notes_on_the_results": {"notes": ["The relaxed crystal is itself among the listed phases, one from Alexandria.", "No lower state came from starting with parallel or opposed spins."]}, "run_times": {"relaxation_and_ground_state": ["The learned potential PET-OMat, first guess at the structure, which DFT may not use (18 atoms): 10 s on 4 vCPUs (AMD EPYC).", "r²SCAN single point, 3 runs (18 atoms): from 15 s (96 k-points, light settings) to 38 s (3×3×3 k-mesh, spin-polarised) on 4 vCPUs (AMD EPYC), summing to 74 s.", "r²SCAN single point, 19 runs: from 13 s (18 atoms, 256 k-points) to 47 s (18 atoms, 108 k-points, spin-polarised, light settings) on 16 vCPUs (AMD EPYC), summing to 7.1 min.", "r²SCAN relaxation (18 atoms, 108 k-points, 5 steps): 23 s on 16 vCPUs (AMD EPYC).", "r²SCAN single point with band energies (18 atoms, 5×5×5 k-mesh, bands at 153 k-points): 33 s on 16 vCPUs (AMD EPYC).", "Together these used 2.2 vCPU-hours."]}}